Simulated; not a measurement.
{"formula": "CdZnSe2", "space_group": "R3m", "property": "barrier to an atom's migration", "of": {"atom": "Se", "mechanism": "interstitial", "path": "the easiest"}, "method": {"name": "HSE06 in a supercell, on paths from nudged elastic bands in the learned potential PET-MAD", "program": "The DFT code, with UPET 0.3.1 and ASE 3.30 for the paths", "known_error": "In our tests on 21 barriers of charged defects in insulators, nearly all of them vacancies, HSE06 missed the measured one by 0.16 eV on average and was too low in 17, where r²SCAN missed by 0.13 eV; none of those defects was neutral."}, "notes": ["The barrier is the least energy, above the lowest form of one isolated interstitial, at which the hops that were found join into an endless path. The energy to make the interstitial, its binding to other defects, and zero-point motion are left out.", "The supercell has 64 atoms and repeats every 11.7 Å, with the crystal's lattice held. The supercell is neutral, but its interstitial may pass charge to the crystal's bands, and a real one may be charged. The lattice is r²SCAN+rVV10's, and HSE06's own could give another barrier. Nothing is added to HSE06 for the dispersion forces that the ground state's method has.", "The potential's own figures, the hops' lengths and the size corrections come from structures that the learned potential PET-MAD relaxed and DFT didn't. The potential was trained on r²SCAN.", "Each energy has its own size correction, for the strain between the defect and its periodic copies, which the potential finds in a cell of 256 atoms.", "HSE06 samples the supercell's whole zone with one special k-point.", "For such a defect a potential can be much farther from DFT than for a simple ion in a salt.", "An element's sites are numbered in the order in which the structure lists them.", "The search follows a limited number of forms and hops, and can miss a lower path.", "Fixed settings of the search for hops, unless a run says otherwise: BFGS relaxes the defect's forms to 0.015 eV/Å or for 150 steps, whichever comes first. Each hop is first relaxed halfway along, in up to 5 of the roomiest ways past the atoms in between. Only hops that may bear on a barrier, and a few more, get a band, by one of those ways. Another way gets one only if its middle lies below that band's top, so a lower way can be missed. A band starts with 5 to 9 images between its ends, and has springs of 1 eV/Å² and the improved tangent. FIRE moves it to 0.3 eV/Å or for 25 steps, and then, with its top image climbing and looser limits for the others, to 0.04 eV/Å or for 80 steps. A band that passes a resting place is split there. A top image that hasn't settled is then moved on its own, by BFGS. A hop is given up if its ends relax to other places, if over 0.12 eV/Å is left on its top image, or if an atom jumps over 2.2 Å between images. In a larger cell BFGS relaxes each form and saddle to 0.01 eV/Å or for 110 steps, with a saddle kept from moving along its unstable mode, or along its band if none is found. It counts as lost there if its fastest atom's distance to one of its 4 nearest neighbours changes by over 0.3 Å. Any band still running 120 minutes into the search is stopped, and so is any relaxation at 180 minutes.", "Fixed settings of the denser bands in PET-MAD: up to 12 hops that still have no saddle, and may decide the easiest path or the barrier that was asked for, get such bands from two starts, and keep the lower. Those have 7 to 35 images between their ends, whatever number the run has set, and springs of 5 eV/Å². FIRE moves them whole for up to 250 steps, and only then do their top images climb, by BFGS. They are given up 220 minutes into the search, and in this potential the search's other two limits on time are 180 minutes longer than usual.", "Fixed settings of DFT's correction of a hop: it takes up to 10 quasi-Newton steps, which start from the potential's force constants and move no atom over 0.2 Å. They end once the next is predicted to change the energy by under 0.02 eV, or 0.06 after the last that is allowed, and that change is added. A saddle whose first forces reach 0.15 eV/Å (rms) is also tested by a step off it, if any step is left. HSE06 takes its own such steps after the semilocal functional's, from that one's geometry and force constants wherever it has settled the cell.", "The remaining notes are on the crystal's structure and ground state.", "The gap in r²SCAN+rVV10 is typically 20 to 30% too narrow, by our tests."], "values": {"barrier_eV": 0.1, "path_crosses_the_crystal": "in the ab plane", "hops_calculated_in_DFT": [{"between": "form A and form A", "atoms_move_by_Å": [1.75, 1.37, 1.22], "saddle_above_the_lowest_form_eV": 0.1}], "neighbours_of_the_atom_that_moves_farthest": {"at_the_limiting_saddle": "1 Zn at 2.31 Å and 2 Cd at 3.29 Å", "nearest_other_atom_there": "Se at 2.59 Å", "nearest_Zn_there_had_they_not_moved": "1.64 Å"}, "size_correction_in_the_barrier_eV": -0.02, "by_the_learned_potential_alone": {"barrier_eV": 0.18, "energies_along_the_limiting_hop_without_size_correction_eV": [0.0, 0.03, 0.12, 0.19, 0.17, 0.09, 0.0], "limiting_hop_bows_by_Å": 0.2}}, "structure": {"cell": {"a": 4.135, "c": 20.51}, "sites": [["Cd", "3a", 0, 0, 0], ["Zn", "3a", 0, 0, 0.4974], ["Se", "3a", 0, 0, 0.1282], ["Se", "3a", 0, 0, 0.6161]], "relaxed_in": "r²SCAN+rVV10", "starting_structure": "a calculated one from the Materials Project"}, "ground_state": {"method": "r²SCAN+rVV10", "program": "dft", "energy_above_hull_meV_per_atom": 27, "magnetic_order": "none"}, "notes_on_the_results": {"notes": ["As the potential relaxes it, without DFT, the interstitial can rest in several forms. Form A is a pair of Se atoms 2.41 Å apart, in place of one on a site of Se1. Form B, which is 0.23 eV higher, is a pair of Se atoms 2.34 Å apart, in place of one on a site of Se1. Form C, which is 0.57 eV higher, is a pair of Se atoms 2.42 Å apart, in place of one on a site of Se2.", "The path that was followed crosses the crystal along a, or along a like direction in a separate row. With other hops, which only the potential followed here and puts no higher than the limiting one, a path crosses the crystal in the ab plane.", "For comparison, r²SCAN+rVV10 by the DFT code puts the limiting saddle 0.06 eV above the same form of the interstitial, with the same correction for the cell's size, where HSE06 has 0.10. r²SCAN+rVV10's forces were already small for the interstitial and the saddle, which it left as the potential had relaxed them.", "The interstitial and the saddle were both started with a spin, and ended with none.", "On the interstitial as the potential had relaxed it, HSE06 found forces of 0.09 eV/Å (rms), and took 1 step, which moved atoms by up to 0.08 Å. On the saddle as the potential had relaxed it, HSE06 found forces of 0.10 eV/Å (rms), and took 1 step, which moved atoms by up to 0.07 Å.", "Of 40 candidate hops, the potential has a finished band for 24. The search dropped 15 of the 40 beforehand, for lying over about 5 eV halfway or for sliding to another resting place. With no correction for the cell's size, it has the limiting hop's top at 0.19 eV. The lowest hops that this calculation left to the potential are one from form A to form A, of 1.77 Å, with its top at 0.19 eV; one from form A to form B, of 1.38 Å along ⟨2 −1 1⟩, at 0.32 eV; one from form B to form B, of 1.27 Å along a, at 0.37 eV.", "HSE06's barrier was sought only for the easiest path. In the semilocal functional, the easiest path takes 0.06 eV, and joining hops into one network in all three directions takes 0.80 eV, by a calculation that rests partly on structures which only the potential relaxed.", "In the supercell the potential has 0.19 eV for the saddle that limits its own easiest path, and on the same structures, with no atom moved, a second potential, PET-OMat, has 0.11 eV.", "The remaining notes are on the crystal's structure and ground state.", "Another structure of this formula, one built by analogy in space group I-42d, lies 23 meV per atom below the crystal."]}, "run_times": {"this_property": ["HSE06 single point (4 atoms, 49 k-points): 9 s on 16 vCPUs (AMD EPYC).", "HSE06 single point, 4 runs (65 atoms, 1 k-point, spin-polarised): 1.7 to 2.4 min each on 32 vCPUs, summing to 8.2 min.", "r²SCAN+rVV10 single point (4 atoms, 49 k-points): 5 s on 4 vCPUs (AMD EPYC).", "r²SCAN+rVV10 single point, 2 runs (65 atoms, 1 k-point, spin-polarised): 23 to 25 s each on 16 vCPUs (AMD EPYC).", "The learned potential PET-MAD, relaxations and nudged elastic bands for an interstitial's hops, then single points of the smaller cell in PET-OMat (65 atoms, at least 24 paths, minima and saddles relaxed again with 257 atoms): 49 min on 16 vCPUs (AMD EPYC).", "The learned potential PET-MAD, finite-difference Hessian to precondition DFT's steps, 2 runs (65 atoms): 42 to 43 s each on 4 vCPUs (AMD EPYC).", "Together these used 18 vCPU-hours."]}}